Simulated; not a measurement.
{"formula": "Y2Cu5Ga5", "space_group": "Pmmm", "property": "relaxed structure and formation energy", "method": {"name": "r²SCAN", "program": "dft", "known_error": "On alloys and other crystals with few anions or none in our tests, it missed measured formation enthalpies by 0.05 eV per atom and volumes by 1.5% on average. Its competing phases and elements may have used any of our builds. Put on one zero, their energies agreed within 0.13 meV per atom in nine of ten, but about one magnetic run in fifty ended in another state."}, "notes": ["A learned potential took the relaxation's first steps, and DFT finished it. No distortion of lower symmetry was looked for, except any that an order of spins or orbitals brings, so the crystal may be unstable against one.", "The hull is built from a list of measured and predicted phases of these elements, in the same method. Most of those were relaxed by a learned potential and then loosely by DFT, which in a few left the potential's cell as it was.", "In our tests the cohesive energies of 22 transition metals missed by 0.4 eV per atom on average, and a compound carries its elements' errors in proportion.", "The states at the Fermi level are averaged over about 0.1 eV.", "A label such as Y1 counts that element's sites, in the structure's order.", "The formation energy is relative to hcp Y (ferromagnetic in r²SCAN, unlike the real metal; the moments lower that metal by about 40 meV per Y atom), fcc Cu and α-Ga.", "Our list of phases has no other structure of this formula, so none was compared."], "structure": {"cell": {"a": 3.958, "b": 5.221, "c": 9.294}, "sites": [["Y", "1a", 0, 0, 0], ["Y", "1g", 0, 0.5, 0.5], ["Cu", "1d", 0.5, 0, 0.5], ["Cu", "4v", 0.5, 0.2463, 0.2515], ["Ga", "1f", 0.5, 0.5, 0], ["Ga", "2q", 0, 0, 0.3335], ["Ga", "2r", 0, 0.5, 0.1855]], "relaxed_in": "r²SCAN", "before_relaxation": {"source": "a calculated one from the Alexandria database", "space_group": "Pmmm", "cell": {"a": 4.036, "b": 5.253, "c": 9.335}, "sites": [["Y", "1a", 0, 0, 0], ["Y", "1g", 0, 0.5, 0.5], ["Cu", "1d", 0.5, 0, 0.5], ["Cu", "4v", 0.5, 0.2466, 0.251], ["Ga", "1f", 0.5, 0.5, 0], ["Ga", "2q", 0, 0, 0.3331], ["Ga", "2r", 0, 0.5, 0.1853]]}}, "values": {"formation_energy_eV_per_atom": -0.365, "energy_above_hull_meV_per_atom": 83, "cohesive_energy_eV_per_atom": 3.86, "band_gap_eV": 0.0, "states_at_fermi_level_per_eV_per_atom": 0.39, "unenhanced_sommerfeld_coefficient_mJ_per_K2_per_mol_of_atoms": 0.93, "density_g_per_cm3": 7.3, "volume_Å3_per_atom": 16.0, "magnetic_order": "none", "dimensions_of_bonding": 3, "is_polar": false, "nearest_neighbours_Å": {"Cu–Ga": 2.46, "Ga–Ga": 2.62, "Y–Ga": 2.92}, "neighbours": {"Y1": "10 Ga (2 at 3.10, 4 at 3.13 and 4 at 3.28 Å), 8 Cu at 3.32 Å and 2 Y at 3.96 Å", "Y2": "6 Ga (2 at 2.92 and 4 at 3.03 Å) and 12 Cu (4 at 3.28 and 8 at 3.32 Å)", "Cu1": "4 Ga at 2.51 Å, 4 Cu at 2.64 Å and 4 Y at 3.28 Å [icosahedron]", "Cu2": "5 Ga (2 at 2.46, 2 at 2.48 and 1 at 2.69 Å), 3 Cu (1 at 2.57, 1 at 2.64 and 1 at 2.65 Å) and 4 Y at 3.32 Å [icosahedron]", "Ga1": "4 Ga at 2.62 Å, 4 Cu at 2.69 Å and 4 Y at 3.28 Å [distorted icosahedron]", "Ga2": "6 Cu (4 at 2.48 and 2 at 2.51 Å), 3 Ga (2 at 2.95 and 1 at 3.09 Å) and 3 Y (2 at 3.03 and 1 at 3.10 Å)", "Ga3": "4 Cu at 2.46 Å, 4 Ga (2 at 2.62 and 2 at 2.95 Å) and 3 Y (1 at 2.92 and 2 at 3.13 Å)"}, "lowest_mixture_of_other_formulas": [{"formula": "Y2Cu3Ga5", "space_group": "Ibam", "share_of_atoms": 0.556, "formation_energy_eV_per_atom": -0.536, "structure_is_from": "Alexandria"}, {"formula": "YCu3Ga2", "space_group": "Cmmm", "share_of_atoms": 0.25, "formation_energy_eV_per_atom": -0.417, "structure_is_by_analogy": true}, {"formula": "YCu9Ga4", "space_group": "I4/mcm", "share_of_atoms": 0.194, "formation_energy_eV_per_atom": -0.239, "structure_is_by_analogy": true}], "energy_above_that_mixture_meV_per_atom": 83}, "notes_on_the_results": {"notes": ["No lower state came from starting with parallel or opposed spins."]}, "run_times": {"relaxation_and_ground_state": ["The learned potential PET-MAD, first guess at the structure, which DFT may not use (12 atoms): 16 s on 4 vCPUs (AMD EPYC).", "r²SCAN single point, 9 runs (12 atoms): from 13 s (168 k-points, light settings) to 43 s (168 k-points, spin-polarised, light settings) on 4 vCPUs (Intel Xeon), summing to 4.0 min.", "r²SCAN single point, 4 runs (24 atoms, spin-polarised, light settings): from 12 s (90 k-points) to 48 s (84 k-points) on 16 vCPUs, summing to 2.5 min.", "r²SCAN relaxation (12 atoms, 210 k-points, 5 steps): 8 s on 16 vCPUs (AMD EPYC).", "r²SCAN single point with band energies (12 atoms, 210 k-points, bands at 225 k-points): 8 s on 16 vCPUs (AMD EPYC).", "Together these used 61 vCPU-minutes."]}}